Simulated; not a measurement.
{"formula": "Zr2ON2", "space_group": "P1", "property": "relaxed structure and formation energy", "method": {"name": "r²SCAN", "program": "dft", "known_error": "On compounds other than oxides and halides in our tests, it missed measured formation enthalpies by 0.06 eV per atom and volumes by 1.6% on average. Its competing phases and elements may have used any of our builds. Put on one zero, their energies agreed within 0.13 meV per atom in nine of ten, but about one magnetic run in fifty ended in another state."}, "notes": ["A learned potential took the relaxation's first steps, and DFT finished it. No distortion of lower symmetry was looked for, except any that an order of spins or orbitals brings, so the crystal may be unstable against one.", "The hull is built from a list of measured and predicted phases of these elements, in the same method. Most of those were relaxed by a learned potential and then loosely by DFT, which in a few left the potential's cell as it was.", "In our tests the cohesive energies of 22 transition metals missed by 0.4 eV per atom on average, and a compound carries its elements' errors in proportion.", "A label such as Zr1 counts that element's sites, in the structure's order.", "The formation energy is relative to ω-Zr (lower in r²SCAN than its usual form), O₂ molecules and N₂ molecules.", "The gap in r²SCAN is typically 20 to 30% too narrow, by our tests."], "values": {"formation_energy_eV_per_atom": -2.399, "energy_above_hull_meV_per_atom": 6, "cohesive_energy_eV_per_atom": 7.16, "band_gap_eV": 2.07, "gap_is_direct": false, "least_direct_gap_eV": 2.17, "density_g_per_cm3": 5.76, "volume_Å3_per_atom": 13.06, "magnetic_order": "none", "dimensions_of_bonding": 3, "is_polar": true, "nearest_neighbours_Å": {"Zr–N": 2.07, "Zr–O": 2.1}, "neighbours": {"Zr1, Zr4, Zr11 and Zr14": "5 N at 2.11 to 2.28 Å and 1 O at 2.20 to 2.31 Å", "Zr2, Zr8 and Zr13": "3 N at 2.07 to 2.25 Å and 3 O at 2.13 to 2.32 Å", "Zr3, Zr5, Zr9 and Zr15": "4 N at 2.09 to 2.26 Å and 2 O at 2.21 to 2.31 Å", "Zr6, Zr12 and Zr16": "4 N at 2.14 to 2.25 Å and 2 O at 2.13 to 2.28 Å", "Zr7": "3 O (1 at 2.10, 1 at 2.19 and 1 at 2.25 Å) and 3 N (1 at 2.13, 1 at 2.16 and 1 at 2.19 Å)", "Zr10": "4 N at 2.10 to 2.17 Å and 2 O at 2.29 and 2.35 Å", "O1, O2, O3, O4, O5, O6, O7 and O8": "4 Zr at 2.10 to 2.35 Å", "N1, N2, N3, N4, N5, N6, N7, N8, N9, N10, N11, N12, N13, N14, N15 and N16": "4 Zr at 2.07 to 2.28 Å"}, "shortest_distances_of_other_pairs_Å": {"Zr–Zr": 3.23}, "lowest_mixture_of_other_formulas": [{"formula": "Zr3O3N2", "space_group": "Cm", "share_of_atoms": 0.533, "formation_energy_eV_per_atom": -2.903, "structure_is_from": "the Materials Project"}, {"formula": "Zr3N4", "space_group": "Pnma", "share_of_atoms": 0.467, "formation_energy_eV_per_atom": -1.806, "structure_is_from": "the Materials Project"}], "energy_above_that_mixture_meV_per_atom": -8}, "structure": {"cell": {"a": 8.776, "b": 8.782, "c": 8.79, "alpha": 109.61, "beta": 109.26, "gamma": 109.42}, "sites": [["Zr", "1a", 0, 0, 0], ["Zr", "1a", 0.0065, 0.5077, 0.5011], ["Zr", "1a", 0.042, 0.7749, 0.3109], ["Zr", "1a", 0.217, 0.7411, 0.031], ["Zr", "1a", 0.246, 0.5297, 0.2721], ["Zr", "1a", 0.259, 0.0361, 0.786], ["Zr", "1a", 0.299, 0.3187, 0.5344], ["Zr", "1a", 0.4642, 0.2857, 0.2518], ["Zr", "1a", 0.5001, 0.5631, 0.0586], ["Zr", "1a", 0.5091, 0.062, 0.5622], ["Zr", "1a", 0.5448, 0.7927, 0.8242], ["Zr", "1a", 0.7183, 0.2472, 0.0305], ["Zr", "1a", 0.7448, 0.0232, 0.275], ["Zr", "1a", 0.7568, 0.5435, 0.7828], ["Zr", "1a", 0.8021, 0.8298, 0.5493], ["Zr", "1a", 0.9718, 0.2835, 0.7458], ["O", "1a", 0.0304, 0.2589, 0.5195], ["O", "1a", 0.2402, 0.0722, 0.5475], ["O", "1a", 0.27, 0.0008, 0.0225], ["O", "1a", 0.2826, 0.5744, 0.5557], ["O", "1a", 0.5312, 0.5694, 0.3301], ["O", "1a", 0.7269, 0.2736, 0.3002], ["O", "1a", 0.7717, 0.3066, 0.832], ["O", "1a", 0.7864, 0.795, 0.2717], ["N", "1a", 0.0192, 0.7626, 0.5542], ["N", "1a", 0.0335, 0.0809, 0.7979], ["N", "1a", 0.2182, 0.266, 0.2534], ["N", "1a", 0.2247, 0.4882, 0.0132], ["N", "1a", 0.2978, 0.8054, 0.3199], ["N", "1a", 0.4811, 0.987, 0.7656], ["N", "1a", 0.4855, 0.8133, 0.0509], ["N", "1a", 0.4977, 0.3049, 0.0177], ["N", "1a", 0.5123, 0.5201, 0.8142], ["N", "1a", 0.5297, 0.2907, 0.5098], ["N", "1a", 0.7168, 0.0269, 0.5132], ["N", "1a", 0.7407, 0.7589, 0.7341], ["N", "1a", 0.8002, 0.0463, 0.0597], ["N", "1a", 0.9807, 0.7741, 0.0558], ["N", "1a", 0.9827, 0.497, 0.2348], ["N", "1a", 0.9942, 0.5405, 0.7479]], "relaxed_in": "r²SCAN", "before_relaxation": {"source": "a calculated one from the Materials Project", "space_group": "P1", "cell": {"a": 8.779, "b": 8.786, "c": 8.793, "alpha": 109.6, "beta": 109.26, "gamma": 109.43}, "sites": [["Zr", "1a", 0, 0, 0], ["Zr", "1a", 0.0064, 0.5076, 0.501], ["Zr", "1a", 0.042, 0.7749, 0.3108], ["Zr", "1a", 0.217, 0.7411, 0.031], ["Zr", "1a", 0.2459, 0.5297, 0.272], ["Zr", "1a", 0.2589, 0.036, 0.786], ["Zr", "1a", 0.299, 0.3187, 0.5345], ["Zr", "1a", 0.4642, 0.2857, 0.2518], ["Zr", "1a", 0.5001, 0.5632, 0.0587], ["Zr", "1a", 0.5091, 0.0619, 0.5622], ["Zr", "1a", 0.5447, 0.7926, 0.8241], ["Zr", "1a", 0.7182, 0.2472, 0.0304], ["Zr", "1a", 0.7448, 0.0233, 0.2749], ["Zr", "1a", 0.7568, 0.5435, 0.7828], ["Zr", "1a", 0.802, 0.8297, 0.5492], ["Zr", "1a", 0.9718, 0.2834, 0.7458], ["O", "1a", 0.0303, 0.2589, 0.5193], ["O", "1a", 0.2402, 0.0721, 0.5475], ["O", "1a", 0.27, 0.0008, 0.0226], ["O", "1a", 0.2826, 0.5744, 0.5557], ["O", "1a", 0.5311, 0.5694, 0.33], ["O", "1a", 0.7268, 0.2735, 0.3], ["O", "1a", 0.7717, 0.3065, 0.8319], ["O", "1a", 0.7864, 0.795, 0.2718], ["N", "1a", 0.0192, 0.7625, 0.5541], ["N", "1a", 0.0335, 0.0809, 0.7979], ["N", "1a", 0.2181, 0.2659, 0.2534], ["N", "1a", 0.2246, 0.4882, 0.0132], ["N", "1a", 0.2978, 0.8054, 0.3199], ["N", "1a", 0.4811, 0.987, 0.7655], ["N", "1a", 0.4854, 0.8132, 0.0508], ["N", "1a", 0.4976, 0.3049, 0.0177], ["N", "1a", 0.5123, 0.5201, 0.8142], ["N", "1a", 0.5296, 0.2907, 0.5098], ["N", "1a", 0.7168, 0.0269, 0.5132], ["N", "1a", 0.7407, 0.7588, 0.7341], ["N", "1a", 0.8002, 0.0463, 0.0596], ["N", "1a", 0.9806, 0.7741, 0.0558], ["N", "1a", 0.9826, 0.4969, 0.2347], ["N", "1a", 0.9942, 0.5405, 0.7478]]}}, "notes_on_the_results": {"notes": ["Through its 1 to 3 O and 3 to 5 N, each Zr shares edges with 6 Zr, and corners with 6 Zr (Zr–N/O–Zr 121 to 129°).", "The crystal lies 6 meV per atom above another structure of this formula, one from the Materials Project in space group P1 too but with its atoms arranged differently. That structure has a formation energy of −2.404 eV per atom and 13.1 Å³ per atom, and is listed with 40 atoms in its primitive cell. On its own mesh of k-points, that structure's gap is 2.1 eV in r²SCAN.", "No moments survive from a start with parallel spins.", "The band gap is indirect, from the zone-boundary point k = (0.5, −0.5, 0.5) to Γ. The least direct gap lies at Γ. Here k is in the reciprocal axes of the conventional cell."]}, "run_times": {"relaxation_and_ground_state": ["The learned potential PET-MAD, first guess at the structure, which DFT may not use (40 atoms): 15 s on 4 vCPUs (AMD EPYC).", "r²SCAN single point, 2 runs (40 atoms): 27 s (3×3×3 k-mesh, spin-polarised) and 33 s (96 k-points) on 16 vCPUs (AMD EPYC).", "r²SCAN relaxation (40 atoms, 3×3×3 k-mesh, 6 steps): 28 s on 16 vCPUs (AMD EPYC).", "r²SCAN single point with band energies, 2 runs (40 atoms, 3×3×3 k-mesh): 28 s (bands at 44 k-points) and 61 s (bands at 120 k-points) on 16 vCPUs (AMD EPYC).", "Together these used 48 vCPU-minutes."]}}